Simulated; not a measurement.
{"fragment": "Mo((CH3)3CN)2(C2H5)Cl", "formula": "MoC10H23N2Cl", "face": "Mo(110)", "about": "Part of a network of reactions for the thermal atomic layer deposition of Mo on itself. The slab was cut from the crystal at rev-vdW-DF2's lattice (a = 3.149 Å), and is 6.7 Å thick, with its lowest 50% of atoms held. In rev-vdW-DF2's tests of this slab with Cl, CO and an adatom, a finer k-mesh than the energies' moved an energy of adsorption by up to 0.03 eV (1.5%), a wider cell (where the site was the same) by 0.02 eV (0.8%), and more held layers by 0.02 eV (0.9%), where the percentages are of those energies' mean size. ", "method": "Plane-wave PAW DFT. rev-vdW-DF2 made the structures and vibrations, from starts that learned potentials proposed, and r²SCAN+rVV10, optB88-vdW and RPBE are single points on those structures. optB88-vdW is close kin to rev-vdW-DF2, so their agreement shows little, and RPBE has no dispersion, so it binds large fragments too weakly. A star marks what is adsorbed. Each fragment is alone in its cell on a clean face, where a film that grows is crowded and rough. Energies are electronic, with no zero-point energy unless they say so. The slab is Mo100, with its lowest 50 atoms held, in a cell of 1.75 nm² by 25 Å, with a dipole correction. Its k-mesh is 2×2 shifted for structures and 3×3 for energies, which are extrapolated from a Gaussian smearing of 0.2 eV. Each energy had a search for lower electronic states. rev-vdW-DF2's also tested for a magnet, and the other methods have spin only where it found one. Free molecules and solids were relaxed in rev-vdW-DF2 too, in cells and meshes of their own, and each method has one cutoff for them and the slab. Atoms count as bonded within 1.22 times the sum of their covalent radii plus 0.1 Å, and hollows of different stacking aren't told apart. Wavenumbers are with the slab held still, so by the reduced mass the stretch of a bond to one of its atoms is too low, by up to about half where that atom is much the lighter.", "search": "The learned potential PET-MAD relaxed 112 starts, which were made by docking it at random sites. It then tried 96 changes to the lowest. Another learned potential relaxed 144 more starts. DFT relaxed 5 of the proposed structures.", "known_errors": ["Against 9 binding energies of H, O and small molecules on Ru, Rh and Ir, derived from measurements, the mean absolute error was 0.33 eV (29% of the mean size) in rev-vdW-DF2, 0.49 (43%) in r²SCAN+rVV10, 0.33 (29%) in optB88-vdW and 0.29 (25%) in RPBE. In rev-vdW-DF2, all of them were too strong. RPBE's error is mostly that of NH₃ and two alkanes, which it binds too weakly or not at all. In rev-vdW-DF2, 7 differences between them of over 0.2 eV (0.61 on average) were 25% off, and 100% had the right sign. So rev-vdW-DF2 missed our pass mark (0.2 eV and 25%, with differences under 50% off and 85% right in sign). Trends between faces are barely tested. No measured case had a halogen, a precursor or a large ligand, or was on Mo or a compound.", "In all 26 whole reactions that were checked against tabulated enthalpies (of metal halides, carbonyls and RuO₄), all four methods put the way from the gaseous precursor to the film too far uphill, by a mean 1.6 to 1.9 eV a molecule (47% to 57% of the mean size). Their spread doesn't show this error, and how it's shared among the steps is unknown.", "A random 75 early fragments were searched again, about three times as hard and from another seed. In rev-vdW-DF2 that found a state over 0.1 eV lower (3% of a mean formation energy) in 6 of them, by at most 0.8 eV. The larger ones among them had had about 50 to 65 starts on PET-MAD, where later ones have 112."], "first_starts_that_became_something_else_on_PET-MAD": {"Mo((CH3)3CN)2(C2H5)* + Cl*": 69, "Mo((CH3)3CN)(C2H5)* + (CH3)3CN* + Cl*": 5, "Mo((CH3)3CN)(C2H5)Cl* + (CH3)3CN*": 3}, "formation_energy_eV": {"reaction": "Mo(solid) + 10 CH4(g) + 2 NH3(g) + HCl(g) → Mo((CH3)3CN)2(C2H5)Cl* + 12 H2(g)", "rev-vdW-DF2": 2.66, "r²SCAN+rVV10": 3.14, "optB88-vdW": 2.3, "RPBE": 7.65, "range": "5.35 eV, 136% of their mean size (0.84 eV without RPBE)", "signs": "agree"}, "in_rev-vdW-DF2": {"bonded": "Mo to 3 Mo; H to 1 Mo; N to 1 Mo (×2); Cl to 3 Mo", "bonds_to_the_slab_Å": {"Mo1–Mo(s)": [2.58, 2.66, 2.82], "H10–Mo(s)": [2.16], "N22–Mo(s)": [2.02], "N36–Mo(s)": [1.99], "Cl37–Mo(s)": [2.48, 2.54, 2.77]}, "own_bonds_Å": {"Mo1–C2": 2.18, "C2–C5": 1.52, "C9–C13": 1.53, "C13–C14": 1.54, "C13–C18": 1.54, "Mo1–N22": 1.92, "C13–N22": 1.48, "C23–C27": 1.53, "C27–C28": 1.53, "C27–C32": 1.54, "Mo1–N36": 1.98, "C27–N36": 1.48}, "bader_charge_e": -1.52, "bader_charges_e": {"Mo1": 1.18, "C2": -0.32, "C5": 0.03, "C9": -0.05, "C13": 0.36, "C14": 0.02, "C18": 0.02, "N22": -1.13, "C23": 0.02, "C27": 0.36, "C28": 0.0, "C32": 0.01, "N36": -1.15, "Cl37": -0.61}, "work_function_eV": {"clean": 4.84, "with_it": 3.86}, "d_band_centre_of_the_bonded_atoms_when_clean_eV": -0.2, "largest_move_of_a_slab_atom_Å": 0.25, "wavenumbers_cm-1": "48 52 63 71 77 86 89 102 104 125 133 163 177 189 197 204 210 222 225 232 249 261 272 274 279 283 292 326 355 357 370 389 398 414 486 493 506 518 552 588 629 771 779 854 876 878 894 895 901 915 921 951 970 978 981 1001 1006 1009 1111 1140 1146 1184 1187 1189 1193 1196 1281 1301 1310 1334 1335 1355 1357 1373 1386 1390 1392 1400 1412 1417 1421 1426 1430 1438 1441 1446 1448 1485 2635 2743 2763 2841 2875 2895 2901 2907 2927 2939 2941 2944 2958 2964 2979 2986 3005 3007 3010 3013 3015 3021 3025", "poses_and_their_eV_above_it_on_the_structures_mesh": [["Mo to 3 Mo; H to 1 Mo; N to 1 Mo (×2); Cl to 3 Mo", 0.0], ["Mo to 4 Mo; C to 2 Mo; H to 1 Mo; N to 1 Mo (×2); Cl to 1 Mo", 0.06], ["Mo to 4 Mo; H to 1 Mo; N to 2 Mo; N to 3 Mo; Cl to 2 Mo", 0.44]], "structure_Å": "Mo1 0.00 0.00 2.26; C2 1.68 -0.36 3.60; H3 1.44 0.36 4.41; H4 1.52 -1.37 4.02; C5 3.15 -0.19 3.21; H6 3.84 -0.34 4.06; H7 3.44 -0.96 2.45; H8 3.35 0.80 2.78; C9 -0.77 4.18 2.82; H10 -0.13 4.71 2.05; H11 -1.77 3.91 2.43; H12 -0.90 4.94 3.60; C13 -0.02 2.94 3.31; C14 -0.77 2.40 4.54; H15 -0.24 1.54 4.98; H16 -0.83 3.18 5.32; H17 -1.79 2.09 4.27; C18 1.42 3.33 3.68; H19 1.98 2.46 4.07; H20 1.96 3.70 2.79; H21 1.42 4.12 4.45; N22 0.02 1.92 2.24; C23 -3.82 -0.49 3.47; H24 -4.45 -0.54 2.56; H25 -4.45 -0.81 4.32; H26 -3.54 0.56 3.61; C27 -2.58 -1.39 3.33; C28 -3.03 -2.84 3.10; H29 -2.17 -3.50 2.90; H30 -3.75 -2.89 2.25; H31 -3.57 -3.23 3.97; C32 -1.75 -1.34 4.62; H33 -1.41 -0.32 4.83; H34 -2.36 -1.67 5.48; H35 -0.88 -2.01 4.55; N36 -1.77 -0.90 2.20; Cl37 0.73 -2.91 1.99; Mo(s) -1.70 -0.95 0.21; Mo(s) 0.23 1.71 0.24; Mo(s) 1.07 -0.91 0.10; Mo(s) -0.74 4.28 0.03; Mo(s) -0.74 -3.49 -0.01; Mo(s) 2.09 -3.55 0.02"}, "doubts": ["Some of these results are doubtful; see the notes after them."], "notes_on_the_results": {"doubts": ["In DFT 2 of its 5 starts didn't stay whole, and the lowest of those became Mo((CH3)3CN)2(C2H5)* + Cl*, so this minimum may be a high and short-lived one, whose energy is no guide to how strongly the face binds it."]}, "run_times": ["a search for a fragment's poses with the learned potential PET-MAD (137 atoms): 1,345 s on 16 vCPUs (Intel Xeon).", "relaxations with a learned potential, and not DFT (137 atoms): 43 s on one shared H100.", "rev-vdW-DF2 relaxation of a slab, 6 runs (100 to 137 atoms): 112 to 3,111 s each on 16 vCPUs (AMD EPYC, Intel Xeon).", "rev-vdW-DF2 single point on a slab, with a search for lower electronic states, 2 runs (100 atoms): 64 to 610 s each on 16 vCPUs (AMD EPYC).", "r²SCAN+rVV10 single point on a slab, with a search for lower electronic states, 2 runs (100 to 137 atoms): 253 to 472 s each on 16 vCPUs (AMD EPYC, Intel Xeon).", "optB88-vdW single point on a slab, with a search for lower electronic states, 2 runs (100 to 137 atoms): 78 to 111 s each on 16 vCPUs (AMD EPYC).", "RPBE single point on a slab, with a search for lower electronic states, 2 runs (100 to 137 atoms): 63 to 125 s each on 16 vCPUs (AMD EPYC).", "a run of the DFT code that needed more memory, 2 runs (137 atoms): 346 to 394 s each on 16 vCPUs (AMD EPYC).", "rev-vdW-DF2 single point on a slab, with a search for lower electronic states, 2 runs (137 atoms): 333 to 549 s each on 32 vCPUs (Intel Xeon).", "rev-vdW-DF2 force constants of an adsorbate by finite differences in the DFT code, 7 runs (137 atoms): 1,140 to 4,983 s each on 16 vCPUs (AMD EPYC, Intel Xeon)."]}